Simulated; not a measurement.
{"material": "Al₀.₉₃₇₅Ga₀.₀₆₂₅P₀.₄₃₇₅Sb₀.₅₆₂₅/Cd₀.₅Mg₀.₅S₀.₉₃₇₅Te₀.₀₆₂₅ on InP(110)", "family": "junctions between semiconductors of different families", "design": {"substrate": "InP", "face": "110", "first": "Al0.9375Ga0.0625P0.4375Sb0.5625", "second": "Cd0.5Mg0.5S0.9375Te0.0625"}, "junction": "Al₀.₉₃₇₅Ga₀.₀₆₂₅P₀.₄₃₇₅Sb₀.₅₆₂₅/Cd₀.₅Mg₀.₅S₀.₉₃₇₅Te₀.₀₆₂₅ on InP(110)", "substrate": "InP", "face": "110", "method": "VASP. Each layer is strained to the substrate's lattice and relaxed in r²SCAN+rVV10. Its band edges are HSE06's, plus the shift that spin–orbit coupling gives the valence edge in r²SCAN. A superlattice of the two, relaxed in r²SCAN, lines them up. An alloy's conduction edge is the centre of its lowest unfolded valley. Its valence edge comes from the centre of its cell's three top levels, split again by the standard three-band formula, with its parents' calculated splitting under this strain and the cell's own strength of spin–orbit coupling.", "check_against_measurements": {"summary": "Against 14 measured junctions between families, the barrier for holes missed by 0.38 eV on average and by up to 0.75. Ten have germanium or its tin alloy as one side, six of them from one laboratory, and all ten steps came out too large in size. Only two join a III–V to a II–VI, and both came out about 0.2 eV too small. The other two, with silicon and copper chloride, came out 0.6 eV too small, and silicon-rich layers were left out of these rules after that was seen. Ten were measured on (001), where the offset depends on the interface's make-up, and all were calculated on (110). Barriers for electrons missed by 0.34 on average, their changes were no better than predicting none, and the gaps weren't scored.", "properties": {"barrier for holes": {"bar": "missed, with values 0.38 eV off on average against a bar of 0.34, though its error in a change is 0.17 where predicting no change has 0.49", "least_change_taken_as_resolved": "0.65 eV"}}, "failed": {"barrier for electrons": "an error in a change of 0.34 eV, against a bar of 0.17 and 0.33 for predicting no change"}}, "limits": "The atoms are at rest and the interfaces abrupt. Each layer is taken as coherent and uniform, whether or not it could be grown so. This method's gaps are mostly too small, by up to about 0.3 eV in cubic III–V compounds, 0.5 in cubic II–VI ones and 0.9 in ZnO, so it can close a narrow gap that is really open. Real interfaces between families mix and dope each other, which is left out. Against the centre of the top levels in cells of 256 atoms, in r²SCAN without spin–orbit coupling, an alloy's valence edge was mostly within 0.04 eV, but up to 0.12 too low in alloys of very unlike anions, whose highest, partly localised level lay up to 0.18 above it. The small cell also mixes the valleys, so the conduction edge can lie 0.3 eV above the cell's lowest level, and is then uncertain by about 0.1.", "definition": "A barrier is the step in energy that a carrier meets in passing from the first layer into the second, as the mean of the superlattice's two interfaces. For electrons it is the second layer's conduction edge less the first's, and for holes the first layer's valence edge less the second's.", "barriers_eV": {"HSE06": {"electrons": -0.456, "holes": 1.522}, "HSE06 with spin–orbit coupling": {"electrons": -0.456, "holes": 1.555}}, "alignment_as_calculated": "of type II, with electrons in the second layer and holes in the first, whose edges lie 0.97 eV apart, though its smaller barrier is near enough to zero for the method's error to change the type", "first_layer": {"material": "Al0.9375Ga0.0625P0.4375Sb0.5625", "cell": "one special quasirandom structure of 32 atoms", "unstrained_a_by_Vegards_law_A": 5.855, "mean_strain_in_plane_percent": 0.51, "strain_along_growth_axis_percent": -0.52, "mean_tensile_stress_in_plane_GPa": 1.0, "mean_bond_lengths_A": {"Al–P": 2.419, "Al–Sb": 2.644, "Ga–P": 2.41, "Ga–Sb": 2.664}, "band_gap_eV": {"HSE06": 1.549, "HSE06 with spin–orbit coupling": 1.427}, "HSE06_valleys_above_conduction_edge_eV": {"X": [0.08, 0.07, 0.0], "Δ": [0.15, 0.14, 0.08], "L": [0.53, 0.5, 0.63, 0.64], "Γ": [0.79]}, "splitting_of_top_two_valence_bands_from_its_parents_under_this_strain_eV": 0.042, "small_cells_own_highest_level_above_the_valence_edge_eV": 0.135, "structure_before_relaxing": {"cell_A": [[8.323, 0.0, 0.0], [0.0, 11.77, 0.0], [0.0, 0.0, 8.255]], "symbols": ["Al", "P", "Al", "P", "Al", "P", "Al", "Sb", "Al", "P", "Al", "P", "Al", "Sb", "Al", "P", "Al", "Sb", "Al", "Sb", "Al", "Sb", "Al", "Sb", "Al", "Sb", "Ga", "P", "Al", "Sb", "Al", "Sb"], "positions_A": [[0.0, 0.0, 1.032], [0.0, 1.471, 3.096], [2.081, 2.942, 3.096], [2.081, 4.414, 1.032], [0.0, 0.0, 5.159], [0.0, 1.471, 7.223], [2.081, 2.942, 7.223], [2.081, 4.414, 5.159], [0.0, 5.885, 1.032], [0.0, 7.356, 3.096], [2.081, 8.828, 3.096], [2.081, 10.299, 1.032], [0.0, 5.885, 5.159], [0.0, 7.356, 7.223], [2.081, 8.828, 7.223], [2.081, 10.299, 5.159], [4.161, 0.0, 1.032], [4.161, 1.471, 3.096], [6.242, 2.942, 3.096], [6.242, 4.414, 1.032], [4.161, 0.0, 5.159], [4.161, 1.471, 7.223], [6.242, 2.942, 7.223], [6.242, 4.414, 5.159], [4.161, 5.885, 1.032], [4.161, 7.356, 3.096], [6.242, 8.828, 3.096], [6.242, 10.299, 1.032], [4.161, 5.885, 5.159], [4.161, 7.356, 7.223], [6.242, 8.828, 7.223], [6.242, 10.299, 5.159]]}, "structure_after_relaxing": {"cell_A": [[8.323, 0.0, 0.0], [0.0, 11.77, 0.0], [0.0, 0.0, 8.237]], "symbols": ["Al", "P", "Al", "P", "Al", "P", "Al", "Sb", "Al", "P", "Al", "P", "Al", "Sb", "Al", "P", "Al", "Sb", "Al", "Sb", "Al", "Sb", "Al", "Sb", "Al", "Sb", "Ga", "P", "Al", "Sb", "Al", "Sb"], "positions_A": [[0.025, -0.013, 1.036], [0.066, 1.377, 3.043], [1.925, 2.896, 2.935], [1.973, 4.369, 1.059], [0.143, 0.127, 5.145], [0.067, 1.377, 7.256], [1.908, 2.925, 7.372], [2.01, 4.383, 5.131], [0.147, 5.922, 1.167], [0.062, 7.466, 3.014], [1.934, 8.984, 3.068], [2.019, 10.35, 1.051], [0.015, 6.096, 4.972], [0.044, 7.426, 7.244], [2.036, 9.107, 7.211], [1.976, 10.341, 5.117], [4.166, -0.268, 1.057], [4.119, 1.42, 3.04], [6.417, 2.73, 3.079], [6.296, 4.387, 1.05], [3.966, -0.129, 5.122], [4.127, 1.408, 7.254], [6.44, 2.766, 7.215], [6.341, 4.376, 5.123], [3.967, 5.713, 1.04], [4.128, 7.439, 3.038], [6.4, 8.835, 2.937], [6.322, 10.354, 1.072], [4.177, 5.881, 5.152], [4.102, 7.441, 7.271], [6.265, 8.954, 7.395], [6.287, 10.341, 5.128]]}}, "second_layer": {"material": "Cd0.5Mg0.5S0.9375Te0.0625", "cell": "one special quasirandom structure of 32 atoms", "unstrained_a_by_Vegards_law_A": 5.801, "mean_strain_in_plane_percent": 1.45, "strain_along_growth_axis_percent": -1.39, "mean_tensile_stress_in_plane_GPa": 1.5, "mean_bond_lengths_A": {"Cd–S": 2.558, "Cd–Te": 2.759, "Mg–S": 2.469, "Mg–Te": 2.714}, "band_gap_eV": {"HSE06": 2.615, "HSE06 with spin–orbit coupling": 2.526}, "HSE06_valleys_above_conduction_edge_eV": {"Γ": [0.0], "X": [1.53, 1.53, 1.52], "Δ": [1.68, 1.68, 1.66], "L": [1.71, 1.66, 1.75, 1.77]}, "splitting_of_top_two_valence_bands_from_its_parents_under_this_strain_eV": 0.092, "small_cells_own_highest_level_above_the_valence_edge_eV": 0.087, "structure_before_relaxing": {"cell_A": [[8.323, 0.0, 0.0], [0.0, 11.77, 0.0], [0.0, 0.0, 8.133]], "symbols": ["Cd", "S", "Cd", "S", "Cd", "S", "Cd", "S", "Cd", "S", "Mg", "S", "Mg", "S", "Cd", "S", "Cd", "S", "Mg", "S", "Mg", "S", "Cd", "S", "Mg", "S", "Mg", "Te", "Mg", "S", "Mg", "S"], "positions_A": [[0.0, 0.0, 1.017], [0.0, 1.471, 3.05], [2.081, 2.942, 3.05], [2.081, 4.414, 1.017], [0.0, 0.0, 5.083], [0.0, 1.471, 7.117], [2.081, 2.942, 7.117], [2.081, 4.414, 5.083], [0.0, 5.885, 1.017], [0.0, 7.356, 3.05], [2.081, 8.828, 3.05], [2.081, 10.299, 1.017], [0.0, 5.885, 5.083], [0.0, 7.356, 7.117], [2.081, 8.828, 7.117], [2.081, 10.299, 5.083], [4.161, 0.0, 1.017], [4.161, 1.471, 3.05], [6.242, 2.942, 3.05], [6.242, 4.414, 1.017], [4.161, 0.0, 5.083], [4.161, 1.471, 7.117], [6.242, 2.942, 7.117], [6.242, 4.414, 5.083], [4.161, 5.885, 1.017], [4.161, 7.356, 3.05], [6.242, 8.828, 3.05], [6.242, 10.299, 1.017], [4.161, 5.885, 5.083], [4.161, 7.356, 7.117], [6.242, 8.828, 7.117], [6.242, 10.299, 5.083]]}, "structure_after_relaxing": {"cell_A": [[8.323, 0.0, 0.0], [0.0, 11.77, 0.0], [0.0, 0.0, 8.09]], "symbols": ["Cd", "S", "Cd", "S", "Cd", "S", "Cd", "S", "Cd", "S", "Mg", "S", "Mg", "S", "Cd", "S", "Cd", "S", "Mg", "S", "Mg", "S", "Cd", "S", "Mg", "S", "Mg", "Te", "Mg", "S", "Mg", "S"], "positions_A": [[0.13, 0.099, 1.031], [-0.034, 1.598, 3.08], [2.105, 2.983, 3.066], [2.135, 4.505, 1.014], [-0.026, -0.071, 5.036], [0.012, 1.539, 7.033], [2.094, 2.998, 7.047], [2.083, 4.561, 5.054], [-0.03, 5.885, 1.024], [0.034, 7.37, 3.119], [2.089, 8.774, 3.062], [2.088, 10.238, 1.075], [0.003, 5.845, 5.038], [-0.017, 7.319, 6.992], [2.108, 8.783, 7.059], [2.134, 10.306, 4.995], [4.051, 0.099, 1.033], [4.213, 1.543, 3.13], [6.238, 2.98, 3.057], [6.168, 4.441, 1.072], [4.161, -0.035, 5.031], [4.134, 1.476, 6.984], [6.214, 2.973, 7.063], [6.238, 4.503, 4.997], [4.167, 5.91, 1.032], [4.13, 7.326, 3.063], [6.236, 8.616, 3.216], [6.254, 10.205, 1.012], [4.157, 5.856, 5.037], [4.199, 7.264, 7.052], [6.238, 8.641, 6.887], [6.167, 10.247, 5.045]]}}, "superlattice_before_relaxing": {"cell_A": [[8.323, 0.0, 0.0], [0.0, 11.77, 0.0], [0.0, 0.0, 32.654]], "symbols": ["Al", "P", "Al", "P", "Al", "P", "Al", "Sb", "Al", "P", "Al", "P", "Al", "Sb", "Al", "P", "Al", "Sb", "Al", "Sb", "Al", "Sb", "Al", "Sb", "Al", "Sb", "Ga", "P", "Al", "Sb", "Al", "Sb", "Al", "P", "Al", "P", "Al", "P", "Al", "Sb", "Al", "P", "Al", "P", "Al", "Sb", "Al", "P", "Al", "Sb", "Al", "Sb", "Al", "Sb", "Al", "Sb", "Al", "Sb", "Ga", "P", "Al", "Sb", "Al", "Sb", "Cd", "S", "Cd", "S", "Cd", "S", "Cd", "S", "Cd", "S", "Mg", "S", "Mg", "S", "Cd", "S", "Cd", "S", "Mg", "S", "Mg", "S", "Cd", "S", "Mg", "S", "Mg", "Te", "Mg", "S", "Mg", "S", "Cd", "S", "Cd", "S", "Cd", "S", "Cd", "S", "Cd", "S", "Mg", "S", "Mg", "S", "Cd", "S", "Cd", "S", "Mg", "S", "Mg", "S", "Cd", "S", "Mg", "S", "Mg", "Te", "Mg", "S", "Mg", "S"], "positions_A": [[0.025, 11.757, 1.036], [0.066, 1.377, 3.043], [1.925, 2.896, 2.935], [1.973, 4.369, 1.059], [0.143, 0.127, 5.145], [0.067, 1.377, 7.256], [1.908, 2.925, 7.372], [2.01, 4.383, 5.131], [0.147, 5.922, 1.167], [0.062, 7.466, 3.014], [1.934, 8.984, 3.068], [2.019, 10.35, 1.051], [0.015, 6.096, 4.972], [0.044, 7.426, 7.244], [2.036, 9.107, 7.211], [1.976, 10.341, 5.117], [4.166, 11.502, 1.057], [4.119, 1.42, 3.04], [6.417, 2.73, 3.079], [6.296, 4.387, 1.05], [3.966, 11.641, 5.122], [4.127, 1.408, 7.254], [6.44, 2.766, 7.215], [6.341, 4.376, 5.123], [3.967, 5.713, 1.04], [4.128, 7.439, 3.038], [6.4, 8.835, 2.937], [6.322, 10.354, 1.072], [4.177, 5.881, 5.152], [4.102, 7.441, 7.271], [6.265, 8.954, 7.395], [6.287, 10.341, 5.128], [0.025, 11.757, 9.274], [0.066, 1.377, 11.281], [1.925, 2.896, 11.172], [1.973, 4.369, 9.297], [0.143, 0.127, 13.382], [0.067, 1.377, 15.493], [1.908, 2.925, 15.61], [2.01, 4.383, 13.368], [0.147, 5.922, 9.405], [0.062, 7.466, 11.252], [1.934, 8.984, 11.306], [2.019, 10.35, 9.288], [0.015, 6.096, 13.209], [0.044, 7.426, 15.481], [2.036, 9.107, 15.448], [1.976, 10.341, 13.354], [4.166, 11.502, 9.294], [4.119, 1.42, 11.277], [6.417, 2.73, 11.316], [6.296, 4.387, 9.288], [3.966, 11.641, 13.359], [4.127, 1.408, 15.491], [6.44, 2.766, 15.452], [6.341, 4.376, 13.361], [3.967, 5.713, 9.278], [4.128, 7.439, 11.275], [6.4, 8.835, 11.174], [6.322, 10.354, 9.309], [4.177, 5.881, 13.389], [4.102, 7.441, 15.509], [6.265, 8.954, 15.633], [6.287, 10.341, 13.365], [0.13, 0.099, 17.505], [8.289, 1.598, 19.554], [2.105, 2.983, 19.54], [2.135, 4.505, 17.489], [8.296, 11.699, 21.511], [0.012, 1.539, 23.508], [2.094, 2.998, 23.522], [2.083, 4.561, 21.528], [8.293, 5.885, 17.498], [0.034, 7.37, 19.594], [2.089, 8.774, 19.536], [2.088, 10.238, 17.55], [0.003, 5.845, 21.513], [8.305, 7.319, 23.467], [2.108, 8.783, 23.534], [2.134, 10.306, 21.469], [4.051, 0.099, 17.508], [4.213, 1.543, 19.605], [6.238, 2.98, 19.532], [6.168, 4.441, 17.547], [4.161, 11.735, 21.505], [4.134, 1.476, 23.458], [6.214, 2.973, 23.538], [6.238, 4.503, 21.471], [4.167, 5.91, 17.507], [4.13, 7.326, 19.537], [6.236, 8.616, 19.69], [6.254, 10.205, 17.486], [4.157, 5.856, 21.511], [4.199, 7.264, 23.526], [6.238, 8.641, 23.361], [6.167, 10.247, 21.519], [0.13, 0.099, 25.595], [8.289, 1.598, 27.644], [2.105, 2.983, 27.63], [2.135, 4.505, 25.579], [8.296, 11.699, 29.6], [0.012, 1.539, 31.597], [2.094, 2.998, 31.612], [2.083, 4.561, 29.618], [8.293, 5.885, 25.588], [0.034, 7.37, 27.684], [2.089, 8.774, 27.626], [2.088, 10.238, 25.639], [0.003, 5.845, 29.602], [8.305, 7.319, 31.556], [2.108, 8.783, 31.624], [2.134, 10.306, 29.559], [4.051, 0.099, 25.597], [4.213, 1.543, 27.694], [6.238, 2.98, 27.621], [6.168, 4.441, 25.636], [4.161, 11.735, 29.595], [4.134, 1.476, 31.548], [6.214, 2.973, 31.628], [6.238, 4.503, 29.561], [4.167, 5.91, 25.597], [4.13, 7.326, 27.627], [6.236, 8.616, 27.78], [6.254, 10.205, 25.576], [4.157, 5.856, 29.601], [4.199, 7.264, 31.616], [6.238, 8.641, 31.451], [6.167, 10.247, 29.609]]}, "superlattice_after_relaxing": {"cell_A": [[8.323, 0.0, 0.0], [0.0, 11.77, 0.0], [0.0, 0.0, 32.654]], "symbols": ["Al", "P", "Al", "P", "Al", "P", "Al", "Sb", "Al", "P", "Al", "P", "Al", "Sb", "Al", "P", "Al", "Sb", "Al", "Sb", "Al", "Sb", "Al", "Sb", "Al", "Sb", "Ga", "P", "Al", "Sb", "Al", "Sb", "Al", "P", "Al", "P", "Al", "P", "Al", "Sb", "Al", "P", "Al", "P", "Al", "Sb", "Al", "P", "Al", "Sb", "Al", "Sb", "Al", "Sb", "Al", "Sb", "Al", "Sb", "Ga", "P", "Al", "Sb", "Al", "Sb", "Cd", "S", "Cd", "S", "Cd", "S", "Cd", "S", "Cd", "S", "Mg", "S", "Mg", "S", "Cd", "S", "Cd", "S", "Mg", "S", "Mg", "S", "Cd", "S", "Mg", "S", "Mg", "Te", "Mg", "S", "Mg", "S", "Cd", "S", "Cd", "S", "Cd", "S", "Cd", "S", "Cd", "S", "Mg", "S", "Mg", "S", "Cd", "S", "Cd", "S", "Mg", "S", "Mg", "S", "Cd", "S", "Mg", "S", "Mg", "Te", "Mg", "S", "Mg", "S"], "positions_A": [[-0.002, 11.799, 1.074], [0.075, 1.562, 2.981], [1.928, 3.116, 2.868], [2.008, 4.637, 1.036], [0.147, 0.328, 5.093], [0.067, 1.572, 7.202], [1.91, 3.113, 7.32], [2.003, 4.558, 5.082], [0.122, 6.112, 1.031], [0.054, 7.654, 2.903], [1.942, 9.166, 3.084], [2.048, 10.493, 1.105], [0.013, 6.271, 4.861], [0.043, 7.603, 7.142], [2.041, 9.284, 7.173], [1.98, 10.537, 5.101], [4.189, 11.655, 0.92], [4.118, 1.612, 2.882], [6.421, 2.915, 3.028], [6.281, 4.574, 1.004], [3.965, 11.845, 5.007], [4.126, 1.598, 7.161], [6.439, 2.958, 7.196], [6.347, 4.547, 5.085], [4.006, 5.938, 0.93], [4.131, 7.632, 2.951], [6.387, 9.041, 2.901], [6.306, 10.446, 0.985], [4.176, 6.04, 5.051], [4.105, 7.609, 7.179], [6.263, 9.132, 7.316], [6.288, 10.547, 5.075], [0.02, 11.938, 9.197], [0.06, 1.551, 11.2], [1.926, 3.06, 11.098], [1.978, 4.556, 9.237], [0.145, 0.335, 13.306], [0.058, 1.694, 15.313], [1.954, 3.102, 15.47], [2.011, 4.577, 13.256], [0.146, 6.108, 9.316], [0.06, 7.664, 11.153], [1.936, 9.178, 11.261], [2.019, 10.536, 9.24], [0.016, 6.269, 13.085], [0.05, 7.522, 15.373], [2.073, 9.168, 15.372], [1.975, 10.518, 13.343], [4.166, 11.69, 9.208], [4.119, 1.581, 11.22], [6.412, 2.905, 11.332], [6.293, 4.565, 9.289], [3.97, 11.816, 13.324], [4.134, 1.631, 15.424], [6.402, 3.015, 15.523], [6.331, 4.577, 13.384], [3.969, 5.906, 9.214], [4.13, 7.639, 11.211], [6.397, 9.037, 11.082], [6.318, 10.539, 9.217], [4.161, 6.067, 13.316], [4.073, 7.465, 15.521], [6.208, 8.922, 15.348], [6.296, 10.535, 13.273], [0.136, 0.17, 17.328], [8.294, 1.387, 19.597], [2.095, 2.765, 19.621], [2.087, 4.247, 17.483], [8.307, 11.476, 21.543], [0.019, 1.322, 23.551], [2.093, 2.807, 23.578], [2.087, 4.383, 21.579], [8.308, 5.805, 17.506], [0.038, 7.193, 19.679], [2.093, 8.586, 19.466], [2.037, 10.167, 17.475], [0.009, 5.669, 21.592], [8.298, 7.126, 23.552], [2.1, 8.594, 23.545], [2.151, 10.083, 21.444], [4.018, 0.047, 17.633], [4.221, 1.381, 19.803], [6.258, 2.751, 19.602], [6.245, 4.176, 17.545], [4.169, 11.511, 21.625], [4.133, 1.271, 23.555], [6.221, 2.769, 23.555], [6.248, 4.324, 21.497], [4.171, 5.636, 17.613], [4.134, 7.111, 19.602], [6.233, 8.425, 19.72], [6.286, 10.2, 17.629], [4.164, 5.675, 21.598], [4.196, 7.073, 23.603], [6.232, 8.443, 23.451], [6.168, 10.025, 21.586], [0.126, -0.09, 25.668], [8.281, 1.409, 27.732], [2.096, 2.817, 27.718], [2.134, 4.312, 25.645], [8.304, 11.479, 29.664], [0.033, 1.247, 31.76], [2.092, 2.863, 31.845], [2.085, 4.353, 29.742], [8.294, 5.705, 25.69], [0.031, 7.169, 27.806], [2.088, 8.563, 27.658], [2.079, 10.031, 25.671], [0.001, 5.662, 29.744], [8.31, 7.271, 31.689], [2.08, 8.853, 31.818], [2.14, 10.11, 29.556], [4.048, -0.109, 25.689], [4.209, 1.364, 27.77], [6.231, 2.791, 27.625], [6.174, 4.245, 25.65], [4.163, 11.506, 29.61], [4.124, 1.167, 31.629], [6.222, 2.756, 31.609], [6.238, 4.322, 29.535], [4.174, 5.705, 25.658], [4.124, 7.119, 27.69], [6.223, 8.411, 27.901], [6.256, 9.996, 25.683], [4.156, 5.673, 29.674], [4.164, 7.218, 31.653], [6.238, 8.707, 31.795], [6.165, 10.04, 29.727]]}, "run_times": ["r²SCAN+rVV10 relaxation of a strained layer in VASP, 2 runs (32 atoms): 1,300 to 2,029 s each on 16 vCPUs (AMD EPYC).", "r²SCAN and HSE06 levels of a strained layer in VASP, 2 runs (32 atoms): 731 to 1,844 s each on 16 vCPUs (AMD EPYC, Intel Xeon).", "r²SCAN levels of a strained layer, without and with spin–orbit coupling, in VASP, 2 runs (32 atoms): 603 to 861 s each on 16 vCPUs (AMD EPYC, Intel Xeon).", "r²SCAN relaxation of the superlattice in VASP (128 atoms): 2,876 s on 60 vCPUs (Intel Xeon)."]}